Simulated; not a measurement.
{"step": "CH3NCH* → CH3N* + CH*", "face": "Al₃Ti(110)", "about": "Part of a network of reactions for the thermal atomic layer deposition of Al3Ti on itself. The slab was cut from the crystal at rev-vdW-DF2's lattice (a = 3.833, c = 8.610 Å), and is 8.1 Å thick, with its lowest 57% of atoms held and Al outermost. In rev-vdW-DF2 it had the lowest surface energy of 23 endings of 9 low-index faces that aren't polar, each in its smallest cell, at chemical potentials midway between those of the film's equilibria with its two neighbouring solids. In rev-vdW-DF2's tests of this slab with Cl, CO and an adatom, a finer k-mesh than the energies' moved an energy of adsorption by up to 0.03 eV (1.9%), a wider cell (where the site was the same) by 0.007 eV (0.5%), and more held layers by 0.07 eV (4.5%), where the percentages are of those energies' mean size.", "method": "Plane-wave PAW DFT in our DFT code. rev-vdW-DF2 made the structures and vibrations, from starts that learned potentials proposed, and r²SCAN+rVV10, optB88-vdW and RPBE are single points on those structures. optB88-vdW is close kin to rev-vdW-DF2, so their agreement shows little, and RPBE has no dispersion, so it binds large fragments too weakly. A star marks what is adsorbed. Each fragment is alone in its cell on a clean face, where a film that grows is crowded and rough. Energies are electronic, with no zero-point energy unless they say so. The slab is Al66Ti18, with its lowest 48 atoms held, in a cell of 1.40 nm² by 25 Å, with a dipole correction. Its k-mesh is 2×2 shifted for structures and 3×3 shifted for energies, which are extrapolated from a Gaussian smearing of 0.2 eV. Each energy had a search for lower electronic states. rev-vdW-DF2's also tested for a magnet, and the other methods have spin only where it found one. Wavenumbers are with the slab held still, so by the reduced mass the stretch of a bond to one of its atoms is too low, by up to about half where that atom is much the lighter. Reactants and products are each at their lowest found, and apart, from runs that aren't among those timed here. Atoms count as bonded within 1.22 times the sum of their covalent radii plus 0.1 Å, and hollows of different stacking aren't told apart.", "search": "The learned potential PET-MAD began 18 scans and 40 guesses with the bonds half made, and refined the lowest, which it also tried at 24 other places. Another learned potential climbed from 32 copies of the lowest tops. DFT tried 2 of the lowest paths, and a lower one may exist. Moves between sites and conformers are taken to be faster than the step. One calculator jumped between all these structures, which is the likely cause of any warning on its trajectory's energy.", "known_errors": ["Against 15 barriers of small molecules on Ru, Rh, Ir and NiAl, derived from measurements (three are those of functionals that match molecular beams, one of them RPBE), the mean absolute error was 0.41 eV (46% of the mean size) in rev-vdW-DF2, 0.50 (55%) in r²SCAN+rVV10, 0.35 (39%) in optB88-vdW and 0.16 (18%) in RPBE. On average rev-vdW-DF2 put the 7 from the gas 0.56 eV (77%) too low, the 5 splittings on the surface 0.29 eV (31%) too low and the 3 recombinations 0.28 eV (22%) too high. In rev-vdW-DF2, 29 differences between them of over 0.2 eV (0.87 on average) were 58% off, and 86% had the right sign. So rev-vdW-DF2 missed our pass mark (0.2 eV and 25%, with differences under 50% off and 85% right in sign). RPBE met it. Trends between faces are barely tested. No measured case had a halogen, a precursor or a large ligand, or was on Mo or a silicide.", "A random 162 steps were searched again on PET-MAD alone, about three times as hard and from another seed. In rev-vdW-DF2 its top was over 0.1 eV lower (about 14% of a typical barrier) in 24, and that much higher in 11. Only 10 of the lower ones were converged saddles that lead to the products, and those were at most 0.5 eV lower.", "As a test of the program alone, VASP made r²SCAN+rVV10 single points on the same structures for 1099 steps of smaller fragments without spin. Its barriers differed from our DFT code's by a mean 0.004 eV (0.6% of their mean size), and by at most 0.03."], "outcome": "The top is a saddle that was converged on DFT's forces, with a negative curvature along its mode. DFT relaxations from its two sides gave the structures before and after it. Those could stop at 0.05 eV/Å, so either may be a shelf and no true minimum.", "top_above_the_reactants_eV": {"rev-vdW-DF2": 0.56, "r²SCAN+rVV10": 0.53, "optB88-vdW": 0.55, "RPBE": 0.65, "range": "0.12 eV, 21% of their mean size (0.03 eV without RPBE)"}, "reaction_energy_eV": {"rev-vdW-DF2": -0.99, "r²SCAN+rVV10": -1.11, "optB88-vdW": -1.06, "RPBE": -0.87, "range": "0.24 eV, 24% of their mean size (0.12 eV without RPBE)", "signs": "agree"}, "rates": {"about": "By transition-state theory, at kT/h over the highest in free energy of the top and the two sides, with no tunnelling, diffusion or count of equivalent paths. Where two fragments meet, a constant is per site, and is to be multiplied by both coverages. The adsorbate's atoms vibrate harmonically on a rigid slab, with imaginary modes and those under 50 cm⁻¹ raised to that, which understates the entropy of what is loosely bound.", "°C": [200, 300, 400], "forward": {"rev-vdW-DF2_zero_point_change_to_the_top_eV": -0.08, "rev-vdW-DF2_prefactor_over_the_top_at_300_°C_per_s": "1.2e+13", "log10_rate_constant_per_s": {"rev-vdW-DF2": [7.9, 8.9, 9.6], "r²SCAN+rVV10": [8.3, 9.2, 9.8], "optB88-vdW": [8.0, 9.0, 9.6], "RPBE": [7.0, 8.1, 8.9], "range": [1.3, 1.1, 0.9], "range_without_RPBE": [0.4, 0.3, 0.2]}}, "backward": {"rev-vdW-DF2_zero_point_change_to_the_top_eV": -0.01, "rev-vdW-DF2_prefactor_over_the_top_at_300_°C_per_s": "1.1e+13", "log10_rate_constant_per_s": {"rev-vdW-DF2": [-3.4, -0.5, 1.5], "r²SCAN+rVV10": [-4.3, -1.3, 0.9], "optB88-vdW": [-4.1, -1.1, 1.1], "RPBE": [-3.1, -0.3, 1.7], "range": [1.2, 1.0, 0.8], "range_without_RPBE": [0.9, 0.8, 0.6]}}}, "in_rev-vdW-DF2": {"apart": {"CH3NCH*": "C to 1 Al and 1 Ti; N to 1 Al and 1 Ti", "CH3N*": "N to 2 Al and 1 Ti", "CH*": "C to 3 Al and 1 Ti"}, "along_the_path": {"before": {"eV_against_the_top_on_the_structures_mesh": -0.25, "parting_C1–N3_Å": 1.49, "bonded": "C to 3 Al and 1 Ti; N to 2 Al and 1 Ti"}, "top": {"eV_against_the_top_on_the_structures_mesh": 0.0, "parting_C1–N3_Å": 1.87, "bonded": "C to 3 Al and 1 Ti; N to 2 Al and 1 Ti"}, "after": {"eV_against_the_top_on_the_structures_mesh": -0.91, "parting_C1–N3_Å": 2.7, "bonded": "C to 3 Al and 1 Ti; N to 2 Al and 1 Ti"}}, "at_the_top": {"bonds_to_the_slab_Å": {"C1–Ti(s)": [2.04], "C1–Al(s)": [2.14, 2.29, 2.3], "N3–Al(s)": [1.91, 1.96], "N3–Ti(s)": [2.5]}, "own_bonds_Å": {"C1–H2": 1.1, "C1–N3": 1.87, "N3–C4": 1.48, "C4–H5": 1.1, "C4–H6": 1.1, "C4–H7": 1.1}, "bader_charge_e": -2.5, "bader_charges_e": {"C1": -1.36, "H2": 0.06, "N3": -1.55, "C4": 0.31, "H5": 0.01, "H6": 0.02, "H7": 0.0}, "work_function_eV": {"clean": 4.3, "with_it": 3.91}, "d_band_centre_of_the_bonded_atoms_when_clean_eV": 1.23, "largest_move_of_a_slab_atom_Å": 0.32, "wavenumbers_cm-1": "470i 121 151 188 243 321 393 455 551 674 988 1004 1093 1104 1387 1432 1435 2902 2969 2978 3028", "structure_Å": "C1 0.00 0.00 0.33; H2 -0.56 -0.07 1.28; N3 1.27 1.26 0.89; C4 1.58 0.87 2.29; H5 2.17 1.67 2.77; H6 2.16 -0.06 2.31; H7 0.66 0.74 2.87; Ti(s) 1.35 -0.11 -1.19; Al(s) -1.41 -0.06 -1.27; Al(s) 0.08 -2.28 0.03; Al(s) -0.15 2.27 0.13; Al(s) 2.79 2.05 -0.06"}}, "run_times": ["a search for a fragment's poses with the learned potential PET-MAD (91 atoms): 676 s on 16 vCPUs (Intel Xeon).", "a search for a step's saddles with the learned potential PET-MAD (91 atoms): 727 s on 16 vCPUs (AMD EPYC).", "rev-vdW-DF2 search for a saddle and its ends in our DFT code, with the learned potential PET-MAD choosing the steps (91 atoms): 329 s on 16 vCPUs (AMD EPYC).", "rev-vdW-DF2 relaxation of a slab in our DFT code (84 atoms): 22 s on 16 vCPUs (AMD EPYC).", "rev-vdW-DF2 single point on a slab in our DFT code, with a search for lower electronic states, 3 runs (84 to 91 atoms): 16 to 424 s each on 16 vCPUs (AMD EPYC, Intel Xeon).", "r²SCAN+rVV10 single point on a slab in our DFT code, with a search for lower electronic states, 2 runs (84 to 91 atoms): 87 to 310 s each on 16 vCPUs (AMD EPYC, Intel Xeon).", "optB88-vdW single point on a slab in our DFT code, with a search for lower electronic states, 2 runs (84 to 91 atoms): 23 to 40 s each on 16 vCPUs (AMD EPYC).", "RPBE single point on a slab in our DFT code, with a search for lower electronic states, 2 runs (84 to 91 atoms): 21 to 135 s each on 16 vCPUs (AMD EPYC, Intel Xeon).", "searches for saddles and their ends with a learned potential, and not DFT (91 atoms): 6 s on one shared H100.", "rev-vdW-DF2 force constants of an adsorbate by finite differences in our DFT code, 2 runs (91 atoms): 438 to 537 s each on 16 vCPUs (Intel Xeon)."]}